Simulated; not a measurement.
{"formula": "RaCl2·H2O", "space_group": "Pnma", "property": "relaxed structure and formation energy", "method": {"name": "r²SCAN", "program": "dft", "known_error": "On oxides and halides in our tests, it missed measured formation enthalpies by 0.07 eV per atom and volumes by 1% on average."}, "notes": ["A learned potential took the relaxation's first steps, and DFT finished it. No distortion of lower symmetry was looked for, except any that an order of spins or orbitals brings, so the crystal may be unstable against one.", "The values with spin–orbit coupling rest on a further run, with no atom moved. All the others leave it out.", "The hull is built from a list of measured and predicted phases of these elements, in the same method. Most of those were relaxed by a learned potential and then loosely by DFT, which in a few left the potential's cell as it was.", "The formation energy leaves out zero-point energy, which matters with so much hydrogen.", "A label such as H1 counts that element's sites, in the structure's order.", "The formation energy is relative to bcc Ra, O₂ molecules, H₂ molecules and Cl₂ molecules.", "Our list of phases has no other structure of this formula, so none was compared.", "Nearly all the compounds of Ra from which the hull is built are copies of like elements' compounds, so a missing competing phase is likelier than usual.", "Radium has no stable isotope, so this crystal is radioactive.", "The gap in r²SCAN is typically 20 to 30% too narrow, by our tests."], "structure": {"cell": {"a": 11.114, "b": 4.681, "c": 9.32}, "sites": [["Ra", "4c", 0.1926, 0.25, 0.1011], ["O", "4c", 0.1497, 0.25, 0.587], ["H", "4c", 0.0761, 0.25, 0.6445], ["H", "4c", 0.1196, 0.25, 0.4896], ["Cl", "4c", 0.3797, 0.25, 0.8282], ["Cl", "4c", 0.3946, 0.25, 0.3762]], "relaxed_in": "r²SCAN", "before_relaxation": {"source": "a guess, made by putting other elements into another crystal's structure, with its cell estimated from like compounds, by learned potentials and a fit to DFT's volumes", "space_group": "Pnma", "cell": {"a": 11.233, "b": 4.63, "c": 9.234}, "sites": [["Ra", "4c", 0.1933, 0.25, 0.1021], ["O", "4c", 0.1569, 0.25, 0.585], ["H", "4c", 0.0797, 0.25, 0.6342], ["H", "4c", 0.1372, 0.25, 0.4823], ["Cl", "4c", 0.3858, 0.25, 0.8338], ["Cl", "4c", 0.3964, 0.25, 0.3754]]}}, "values": {"formation_energy_eV_per_atom": -1.971, "energy_above_hull_meV_per_atom": 4, "cohesive_energy_eV_per_atom": 3.9, "band_gap_eV": 5.58, "gap_is_direct": true, "least_direct_gap_eV": 5.58, "density_g_per_cm3": 4.31, "volume_Å3_per_atom": 20.2, "magnetic_order": "none", "formation_energy_with_spin_orbit_eV_per_atom": -1.969, "band_gap_with_spin_orbit_eV": 5.53, "least_direct_gap_with_spin_orbit_eV": 5.53, "dimensions_of_bonding": 3, "is_polar": false, "nearest_neighbours_Å": {"O–H": 0.97, "H–Cl": 2.2, "Ra–O": 2.93}, "neighbours": {"Ra": "2 O at 2.93 Å (106° apart) and 7 Cl at 3.26 to 3.41 Å", "O": "2 H at 0.97 and 0.98 Å (103° apart) and 2 Ra at 2.93 Å (Ra–O–Ra 106°)", "H1": "1 O at 0.98 Å, facing 1 Cl at 2.20 Å (O–H···Cl 153°)", "H2": "1 O at 0.97 Å, facing 2 Cl at 2.78 Å (O–H···Cl 120°)", "Cl1": "1 H at 2.20 Å (bonded to another atom) and 3 Ra (2 at 3.26 and 1 at 3.29 Å)", "Cl2": "3 H (2 at 3.20 and 1 at 3.23 Å) (bonded to other atoms) and 4 Ra (2 at 3.29, 1 at 3.32 and 1 at 3.41 Å)"}, "lowest_mixture_of_other_formulas": [{"formula": "RaCl2·2H2O", "space_group": "P2_1/c", "share_of_atoms": 0.75, "formation_energy_eV_per_atom": -1.668, "structure_is_by_analogy": true}, {"formula": "RaCl2", "space_group": "Fm-3m", "share_of_atoms": 0.25, "formation_energy_eV_per_atom": -2.896, "structure_is_by_analogy": true}], "energy_above_that_mixture_meV_per_atom": 4}, "notes_on_the_results": {"notes": ["Through its 2 O and 7 Cl, Ra shares faces with 2 Ra, edges with 6 Ra, and corners with 2 Ra.", "The relaxed crystal is itself among the listed phases, one built by analogy with a form of BaOH₂Cl₂.", "No moments survive from a start with parallel spins.", "The band gap is direct, at Γ."]}, "run_times": {"relaxation_and_ground_state": ["The learned potential PET-MAD, first guess at the structure, which DFT may not use (24 atoms): 18 s on 4 vCPUs (AMD EPYC).", "r²SCAN single point, 2 runs (24 atoms): 25 s (16 k-points) and 78 s (24 k-points, spin-polarised) on 4 vCPUs (Intel Xeon).", "r²SCAN single point (24 atoms, 84 k-points): 14 s on 16 vCPUs (Intel Xeon).", "r²SCAN relaxation (24 atoms, 24 k-points, 8 steps): 59 s on 16 vCPUs (Intel Xeon).", "r²SCAN single point with band energies (24 atoms, 24 k-points, bands at 54 k-points): 20 s on 16 vCPUs (Intel Xeon).", "r²SCAN single point with band energies (24 atoms, 24 k-points, bands at 4 k-points): 35 s on 4 vCPUs (Intel Xeon).", "r²SCAN+SOC single point with band energies (24 atoms, 16 k-points, bands at 11 k-points): 2.8 min on 16 vCPUs (Intel Xeon).", "Together these used 79 vCPU-minutes."]}}